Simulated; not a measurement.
{"formula": "Zn2GeSiN4", "space_group": "I-42m", "property": "lattice thermal conductivity", "of": {"temperature_K": 600}, "method": {"name": "the phonons' Boltzmann equation with three-phonon, four-phonon and isotope scattering, and wave-like tunnelling between branches, on forces from r²SCAN", "program": "The DFT code, phono3py 4.13 and FourPhonon 1.3, with our own scripts for the force constants", "known_error": "In our test of r²SCAN near 300 K on 44 crystals that are bonded in three dimensions, it lay typically 13% above single crystals' measured values and 50% above polycrystals', and one in ten was off by a factor of 2."}, "notes": ["Ge and Si are ordered here on sites with like surroundings, over which a real sample may mix them at random. The conductivity is the ordered model's. Scattering by disorder is left out, so the disordered alloy's may be several times lower, above all where it mixes unlike masses.", "The conductivity is a mean over directions, for the perfect lattice as it is at 0 K, whether or not that survives to this temperature.", "The force constants were fitted to the forces in 140 randomly displaced supercells, with Born charges found by perturbation theory with r²SCAN.", "The strongest bonds set the cubic forces' share, which says little of a loosely held atom.", "The carriers' medians are weighted by the heat that each mode carries, and that of the free path needn't be the product of the other two. These medians follow whichever modes still carry the heat, so more scattering can raise them.", "Branches are counted from the lowest at each wavevector.", "The phonons' mesh has 1,210 wavevectors, and a listed mode's share of the heat is that of all its equivalent wavevectors together. The modes nearest Γ also stand for the longer waves that the mesh misses, so their shares, and those of the lowest frequencies, depend on the mesh.", "Tunnelling between branches is in the conductivity, and is left out of the shares of the heat and of the medians.", "The grains' walls are taken to scatter every phonon. The values by axis within one grain include tunnelling.", "Wavevectors q are in the reciprocal axes of the conventional cell.", "The remaining notes are on the crystal's structure and ground state.", "The gap in r²SCAN is typically 20 to 30% too narrow, by our tests."], "caution": "The crystal's structure or ground state is in some doubt; see the notes after the results.", "structure": {"cell": {"a": 4.309, "c": 9.227}, "sites": [["Zn", "4d", 0, 0.5, 0.25], ["Ge", "2a", 0, 0, 0], ["Si", "2b", 0, 0, 0.5], ["N", "8i", 0.2383, 0.2383, 0.3919]], "relaxed_in": "r²SCAN", "starting_structure": "a calculated one from the Alexandria database"}, "values": {"conductivity_W_per_m_K": 25, "conductivity_by_axis_W_per_m_K": {"a": 26, "b": 26, "c": 24}, "isotopically_pure_conductivity_W_per_m_K": 27, "conductivity_in_100_nm_grains_W_per_m_K": 12, "conductivity_by_axis_within_one_100_nm_grain_W_per_m_K": {"a": 13, "b": 13, "c": 9.4}, "frequency_below_which_heat_is_carried_in_100_nm_grains_cm-1": {"50%": 117, "90%": 234}, "percent_of_heat_by_the_lowest_three_branches_in_100_nm_grains": 77, "lattice_thermal_diffusivity_mm2_per_s": 7.4, "isochoric_heat_capacity_MJ_per_m3_K": 3.43, "heat_carriers": {"median_free_path_nm": 110, "median_speed_km_per_s": 4.3, "median_lifetime_ps": 22, "percent_of_heat_capacity_that_carries_half_the_heat": 0.7}, "frequency_below_which_heat_is_carried_cm-1": {"50%": 81, "90%": 187}, "percent_of_heat_by_frequency_cm-1": {"0 to 50": 16, "50 to 75": 24, "75 to 100": 20, "100 to 125": 17, "125 to 150": 8, "150 to 175": 4, "175 to 200": 1, "200 to 225": 3, "225 to 250": 3, "over 250": 3}, "percent_of_heat_by_branch": {"1": 36, "2": 26, "3": 27, "4": 1, "5": 1, "6": 0, "7 to 24": 10}, "modes_that_carry_the_most_heat": [{"branch": 3, "at": "q = (1/11, 0, 0)", "equivalent_wavevectors": 4, "frequency_cm-1": 51, "speed_km_per_s": 7.1, "lifetime_ps": 91, "percent_of_heat": 5.3}, {"branch": 3, "at": "q = (1/11, 0, 1/5)", "equivalent_wavevectors": 8, "frequency_cm-1": 81, "speed_km_per_s": 7.7, "lifetime_ps": 37, "percent_of_heat": 4.4}, {"branch": 3, "at": "q = (0, 0, 1/5)", "equivalent_wavevectors": 2, "frequency_cm-1": 54, "speed_km_per_s": 7.4, "lifetime_ps": 100, "percent_of_heat": 3.4}, {"branch": 2, "at": "q = (1/11, 0, 0)", "equivalent_wavevectors": 4, "frequency_cm-1": 37, "speed_km_per_s": 5.1, "lifetime_ps": 99, "percent_of_heat": 3.0}, {"branch": 1, "at": "q = (1/11, 0, 1/5)", "equivalent_wavevectors": 8, "frequency_cm-1": 37, "speed_km_per_s": 3.6, "lifetime_ps": 110, "percent_of_heat": 2.8}, {"branch": 1, "at": "q = (1/11, 0, 0)", "equivalent_wavevectors": 4, "frequency_cm-1": 36, "speed_km_per_s": 5.0, "lifetime_ps": 95, "percent_of_heat": 2.8}, {"branch": 2, "at": "q = (0, 0, 1/5)", "equivalent_wavevectors": 2, "frequency_cm-1": 35, "speed_km_per_s": 4.8, "lifetime_ps": 160, "percent_of_heat": 2.2}, {"branch": 1, "at": "q = (0, 0, 1/5)", "equivalent_wavevectors": 2, "frequency_cm-1": 35, "speed_km_per_s": 4.8, "lifetime_ps": 160, "percent_of_heat": 2.2}], "heat_capacity_weighted_anharmonic_linewidth_percent_of_frequency": 1.3, "cubic_forces_at_classical_thermal_displacements_percent_of_harmonic": 18, "four_phonon_percent_of_heat_carrying_phonons_scattering": 7, "tunnelling_percent_of_conductivity": 1}, "ground_state": {"method": "r²SCAN", "program": "dft", "energy_above_hull_meV_per_atom": 73, "magnetic_order": "none"}, "notes_on_the_results": {"notes": ["The conductivity would be 8% higher without four-phonon scattering, and unchanged in the relaxation-time approximation.", "Our own correction for the longest sound waves, which phono3py's mesh samples poorly, gives 14% of the conductivity.", "By the fitted force constants, the lowest optical mode at Γ is 186 cm⁻¹, moving the atoms mostly perpendicular to c, with 52% of its kinetic energy on Zn and 36% on Ge; and the lowest mode of the waves that double the cell, at q = (1/2, 1/2, 0), is 126 cm⁻¹, moving the atoms mostly perpendicular to c, with 94% of its kinetic energy on Zn. A mode can be low because its atoms are heavy, so these shares needn't show which atom is held most loosely.", "A separate calculation of its harmonic spectrum, by frozen waves, found no imaginary mode at its own wavevectors.", "The remaining notes are on the crystal's structure and ground state.", "Another structure of this formula, one from the Materials Project in space group P2_1, lies 67 meV per atom below the crystal."]}, "run_times": {"this_property": ["Drawing of randomly displaced supercells: 1 s on 4 vCPUs (AMD EPYC).", "r²SCAN single point, 144 runs: from 6 s (24 atoms, 12 k-points) to 26 s (40 atoms, 16 k-points) on 4 vCPUs (AMD EPYC), summing to 30 min.", "r²SCAN DFPT permittivity and Born charges with their ground state (8 atoms, 200 k-points, further k-points of its own for the field's response): 18 s on 4 vCPUs (AMD EPYC).", "phono3py and FourPhonon, phonon Boltzmann transport with three-phonon scattering and randomly sampled four-phonon processes, after a fit of force constants to given forces (8 atoms, 1,210 three-phonon q-points): 2.4 min on 16 vCPUs (Intel Xeon).", "Together these used 2.7 vCPU-hours."]}}